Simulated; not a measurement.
{"formula": "RbAuGeSe3", "space_group": "C2/m", "property": "spin–orbit splittings at the band edges", "method": {"name": "r²SCAN with spin–orbit coupling", "program": "dft", "known_error": "In our tests on 11 semiconductors with no atom heavier than tellurium, r²SCAN's split-off energies were typically 5% under the measured ones (in Carrier and Wei, arXiv:cond-mat/0403409), while its gaps are usually too narrow, and its spin splittings have had only one test against measurement (Sakano et al., arXiv:1205.3005)."}, "notes": ["The bands, and so the gap, were made self-consistent with spin–orbit coupling, with no atom moved.", "The crystal has an inversion, which with time reversal keeps every level twofold, so no band's spins are split.", "Coordinates of k are in the reciprocal axes of the conventional cell.", "The remaining notes are on the crystal's structure and ground state.", "The gap in r²SCAN+rVV10 is typically 20 to 30% too narrow, by our tests."], "structure": {"cell": {"a": 13.469, "b": 7.494, "c": 7.622, "beta": 108.54}, "sites": [["Rb", "4i", 0.1471, 0, 0.7394], ["Au", "4g", 0, 0.2184, 0], ["Ge", "4i", 0.4236, 0, 0.6193], ["Se", "4i", 0.3892, 0, 0.2887], ["Se", "8j", 0.1372, 0.2311, 0.2955]], "relaxed_in": "r²SCAN+rVV10", "starting_structure": "a calculated one from the Alexandria database"}, "values": {"r²SCAN_gap_without_the_coupling_eV": 1.13, "r²SCAN_gap_with_the_coupling_eV": 1.11, "valence_top_at": "near k = (0.08, 0, 0.1)", "conduction_bottom_at": "zone-boundary point k = (0, 0, 0.5)", "valence_spin_splitting_meV": 0, "valence_spin_splitting_coefficient_α_eV_Å": 0, "conduction_spin_splitting_meV": 0, "conduction_spin_splitting_coefficient_α_eV_Å": 0}, "ground_state": {"method": "r²SCAN+rVV10", "program": "dft", "energy_above_hull_meV_per_atom": 14, "magnetic_order": "none"}, "notes_on_the_results": {"notes": ["Without the coupling, neither edge is a threefold level that lies clear of the other bands, so no split-off energy is given."]}, "run_times": {"this_property": ["r²SCAN single point, 2 runs (12 atoms): 5 s (3×3×3 k-mesh) and 20 s (100 k-points) on 4 vCPUs (AMD EPYC).", "r²SCAN single point with band energies (12 atoms, 3×3×3 k-mesh, bands at 62 k-points): 14 s on 16 vCPUs (Intel Xeon).", "r²SCAN single point with band energies, 2 runs (12 atoms, 3×3×3 k-mesh): 6 s (bands at 10 k-points) and 6 s (bands at 11 k-points) on 4 vCPUs (AMD EPYC).", "r²SCAN+SOC single point with band energies (12 atoms, 3×3×3 k-mesh, with a search for the band edges over many further k-points): 22 s on 16 vCPUs (Intel Xeon).", "Together these used 12 vCPU-minutes."]}}